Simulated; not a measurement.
{"series": "Core levels of the products of the adsorption of compounds of W on bare W(110)", "what_changes": "the ligands", "about": "These values are gathered from the members' own records, and the series may have further members that aren't given here. A pair of members is compared in the methods that have both. The methods disagree on it if two put it in opposite orders, each by more than any stated margin, and it's otherwise too close to tell if one is within that margin. Signs are counted likewise. A percentage is null where the mean size is within the margin. Agreement between methods doesn't show that they're right.", "quantities": [{"quantity": "W 4f7/2 binding energy from the Fermi level, in eV", "methods_and_checks": ["Plane-wave PAW DFT in VASP 6.6.1, as the difference of total energies with and without a core hole, corrected on a surface for the hole's periodic images. Each functional takes the same structure, which r²SCAN+rVV10 in our DFT code relaxed, mostly from a learned potential's proposal. Each element's binding energies are tied to one measured line, so the functionals' agreement on their size shows little, and it's their changes between members that test them. The runs have a frozen core, and on our test molecules r²SCAN's 2p shifts of Al, Si, P and S were on average 6 to 7% larger than all-electron PySCF's, by up to 0.6 eV, and some metals' were off by as large a share or more. A small shift whose initial- and final-state parts nearly cancel can be off by a larger one. A member with unlike atoms of an element gives the sort that its note names. Unless the quantity names an element, that atom can be of another element from one member to the next, as the one that binds comes first. Outside metals each face has its own zero, its vacuum level, so a change of binding energy between faces includes that of their potentials, and spectra wouldn't show it as it stands. Members can differ in their site and coverage, and their own records have the known errors."], "members": [{"member": "WOCl4", "note": "4f7/2 of W in ClOW, bonded to O and Cl, and to 3 W of the surface; its sort is unchecked against measurements", "r²SCAN": 31.54, "RPBE": 31.49, "PBEsol": 31.5}, {"member": "WCl5", "note": "4f7/2 of W in Cl3W, bonded to 3 Cl, and to 3 W of the surface; its sort is unchecked against measurements", "r²SCAN": 31.43, "RPBE": 31.4, "PBEsol": 31.41}, {"member": "WCl6", "note": "4f7/2 of W in Cl4W, bonded to 4 Cl, and to 4 W of the surface; its sort is unchecked against measurements", "r²SCAN": 31.64, "RPBE": 31.65, "PBEsol": 31.66}, {"member": "W(CO)6", "note": "4f7/2 of W in C5O5W, bonded to 5 C, and to 3 W of the surface; its sort is unchecked against measurements", "r²SCAN": 31.1, "RPBE": 31.13, "PBEsol": 31.1}], "agreement": {"margin": 0.1, "all methods": {"on_each_member's_sign": {"agree": 4, "disagree": 0}, "on_each_pair's_order": {"agree": 4, "disagree": 0, "too_close_to_tell": 2}}, "RPBE against r²SCAN": {"on_each_member's_sign": {"agree": 4, "disagree": 0}, "on_each_pair's_order": {"agree": 4, "disagree": 0, "too_close_to_tell": 2}, "mean_difference": -0.01, "mean_absolute_difference_as_percent_of_the_mean_size": 0.1, "mean_absolute_difference_in_changes_between_members_as_percent_of_their_mean_size": 16.2}, "PBEsol against r²SCAN": {"on_each_member's_sign": {"agree": 4, "disagree": 0}, "on_each_pair's_order": {"agree": 4, "disagree": 0, "too_close_to_tell": 2}, "mean_difference": -0.01, "mean_absolute_difference_as_percent_of_the_mean_size": 0.1, "mean_absolute_difference_in_changes_between_members_as_percent_of_their_mean_size": 11.6}}}, {"quantity": "shift of the named atom's line from the free molecule's, in eV", "methods_and_checks": ["Plane-wave PAW DFT in VASP 6.6.1, as the difference of total energies with and without a core hole, corrected on a surface for the hole's periodic images. Each functional takes the same structure, which r²SCAN+rVV10 in our DFT code relaxed, mostly from a learned potential's proposal. Each element's binding energies are tied to one measured line, so the functionals' agreement on their size shows little, and it's their changes between members that test them. The runs have a frozen core, and on our test molecules r²SCAN's 2p shifts of Al, Si, P and S were on average 6 to 7% larger than all-electron PySCF's, by up to 0.6 eV, and some metals' were off by as large a share or more. A small shift whose initial- and final-state parts nearly cancel can be off by a larger one. A member with unlike atoms of an element gives the sort that its note names. Unless the quantity names an element, that atom can be of another element from one member to the next, as the one that binds comes first. Outside metals each face has its own zero, its vacuum level, so a change of binding energy between faces includes that of their potentials, and spectra wouldn't show it as it stands. Members can differ in their site and coverage, and their own records have the known errors."], "members": [{"member": "WOCl4", "note": "4f7/2 of W in ClOW, bonded to O and Cl, and to 3 W of the surface; counted from free WOCl4's W bonded to O and 4 Cl; its sort is unchecked against measurements", "r²SCAN": -6.43, "RPBE": -6.24, "PBEsol": -6.0}, {"member": "WCl6", "note": "4f7/2 of W in Cl4W, bonded to 4 Cl, and to 4 W of the surface; counted from free WCl6's W bonded to 6 Cl; its sort is unchecked against measurements", "r²SCAN": -6.61, "RPBE": -6.32, "PBEsol": -6.05}], "agreement": {"margin": 0.1, "all methods": {"on_each_member's_sign": {"agree": 2, "disagree": 0}, "on_each_pair's_order": {"agree": 0, "disagree": 0, "too_close_to_tell": 1}}, "RPBE against r²SCAN": {"on_each_member's_sign": {"agree": 2, "disagree": 0}, "on_each_pair's_order": {"agree": 0, "disagree": 0, "too_close_to_tell": 1}, "mean_difference": 0.24, "mean_absolute_difference_as_percent_of_the_mean_size": 3.7, "mean_absolute_difference_in_changes_between_members_as_percent_of_their_mean_size": 55.6}, "PBEsol against r²SCAN": {"on_each_member's_sign": {"agree": 2, "disagree": 0}, "on_each_pair's_order": {"agree": 0, "disagree": 0, "too_close_to_tell": 1}, "mean_difference": 0.495, "mean_absolute_difference_as_percent_of_the_mean_size": 7.6, "mean_absolute_difference_in_changes_between_members_as_percent_of_their_mean_size": 72.2}}}, {"quantity": "Cl 2p3/2 binding energy from the Fermi level, in eV", "methods_and_checks": ["Plane-wave PAW DFT in VASP 6.6.1, as the difference of total energies with and without a core hole, corrected on a surface for the hole's periodic images. Each functional takes the same structure, which r²SCAN+rVV10 in our DFT code relaxed, mostly from a learned potential's proposal. Each element's binding energies are tied to one measured line, so the functionals' agreement on their size shows little, and it's their changes between members that test them. The runs have a frozen core, and on our test molecules r²SCAN's 2p shifts of Al, Si, P and S were on average 6 to 7% larger than all-electron PySCF's, by up to 0.6 eV, and some metals' were off by as large a share or more. A small shift whose initial- and final-state parts nearly cancel can be off by a larger one. A member with unlike atoms of an element gives the sort that its note names. Unless the quantity names an element, that atom can be of another element from one member to the next, as the one that binds comes first. Outside metals each face has its own zero, its vacuum level, so a change of binding energy between faces includes that of their potentials, and spectra wouldn't show it as it stands. Members can differ in their site and coverage, and their own records have the known errors."], "members": [{"member": "WOCl4", "note": "2p3/2 of Cl, bonded to 3 W of the surface; its sort is unchecked against measurements", "r²SCAN": 199.53, "RPBE": 199.58, "PBEsol": 199.61}, {"member": "WCl5", "note": "2p3/2 of Cl, bonded to 3 W of the surface; its sort is unchecked against measurements", "r²SCAN": 199.5, "RPBE": 199.54, "PBEsol": 199.57}, {"member": "WCl6", "note": "2p3/2 of Cl, bonded to 3 W of the surface; its sort is unchecked against measurements", "r²SCAN": 199.53, "RPBE": 199.58, "PBEsol": 199.62}], "agreement": {"margin": 0.1, "all methods": {"on_each_member's_sign": {"agree": 3, "disagree": 0}, "on_each_pair's_order": {"agree": 0, "disagree": 0, "too_close_to_tell": 3}}, "RPBE against r²SCAN": {"on_each_member's_sign": {"agree": 3, "disagree": 0}, "on_each_pair's_order": {"agree": 0, "disagree": 0, "too_close_to_tell": 3}, "mean_difference": 0.0467, "mean_absolute_difference_as_percent_of_the_mean_size": 0.0, "mean_absolute_difference_in_changes_between_members_as_percent_of_their_mean_size": null}, "PBEsol against r²SCAN": {"on_each_member's_sign": {"agree": 3, "disagree": 0}, "on_each_pair's_order": {"agree": 0, "disagree": 0, "too_close_to_tell": 3}, "mean_difference": 0.08, "mean_absolute_difference_as_percent_of_the_mean_size": 0.0, "mean_absolute_difference_in_changes_between_members_as_percent_of_their_mean_size": null}}}, {"quantity": "O 1s binding energy from the Fermi level, in eV", "methods_and_checks": ["Plane-wave PAW DFT in VASP 6.6.1, as the difference of total energies with and without a core hole, corrected on a surface for the hole's periodic images. Each functional takes the same structure, which r²SCAN+rVV10 in our DFT code relaxed, mostly from a learned potential's proposal. Each element's binding energies are tied to one measured line, so the functionals' agreement on their size shows little, and it's their changes between members that test them. The runs have a frozen core, and on our test molecules r²SCAN's 2p shifts of Al, Si, P and S were on average 6 to 7% larger than all-electron PySCF's, by up to 0.6 eV, and some metals' were off by as large a share or more. A small shift whose initial- and final-state parts nearly cancel can be off by a larger one. A member with unlike atoms of an element gives the sort that its note names. Unless the quantity names an element, that atom can be of another element from one member to the next, as the one that binds comes first. Outside metals each face has its own zero, its vacuum level, so a change of binding energy between faces includes that of their potentials, and spectra wouldn't show it as it stands. Members can differ in their site and coverage, and their own records have the known errors."], "members": [{"member": "WOCl4", "note": "1s of O in ClOW, bonded to W, and to W of the surface; its sort is unchecked against measurements", "r²SCAN": 530.02, "RPBE": 530.1, "PBEsol": 530.28}, {"member": "W(CO)6", "note": "1s of O in C5O5W, bonded to C, and to 2 W of the surface; its sort is unchecked against measurements", "r²SCAN": 531.32, "RPBE": 531.39, "PBEsol": 531.57}], "agreement": {"margin": 0.1, "all methods": {"on_each_member's_sign": {"agree": 2, "disagree": 0}, "on_each_pair's_order": {"agree": 1, "disagree": 0}}, "RPBE against r²SCAN": {"on_each_member's_sign": {"agree": 2, "disagree": 0}, "on_each_pair's_order": {"agree": 1, "disagree": 0}, "mean_difference": 0.075, "mean_absolute_difference_as_percent_of_the_mean_size": 0.0, "mean_absolute_difference_in_changes_between_members_as_percent_of_their_mean_size": 0.8}, "PBEsol against r²SCAN": {"on_each_member's_sign": {"agree": 2, "disagree": 0}, "on_each_pair's_order": {"agree": 1, "disagree": 0}, "mean_difference": 0.255, "mean_absolute_difference_as_percent_of_the_mean_size": 0.0, "mean_absolute_difference_in_changes_between_members_as_percent_of_their_mean_size": 0.8}}}, {"quantity": "shift from the substrate's own line, of a surface atom that the species has changed, in eV", "methods_and_checks": ["Plane-wave PAW DFT in VASP 6.6.1, as the difference of total energies with and without a core hole, corrected on a surface for the hole's periodic images. Each functional takes the same structure, which r²SCAN+rVV10 in our DFT code relaxed, mostly from a learned potential's proposal. Each element's binding energies are tied to one measured line, so the functionals' agreement on their size shows little, and it's their changes between members that test them. The runs have a frozen core, and on our test molecules r²SCAN's 2p shifts of Al, Si, P and S were on average 6 to 7% larger than all-electron PySCF's, by up to 0.6 eV, and some metals' were off by as large a share or more. A small shift whose initial- and final-state parts nearly cancel can be off by a larger one. A member with unlike atoms of an element gives the sort that its note names. Unless the quantity names an element, that atom can be of another element from one member to the next, as the one that binds comes first. Outside metals each face has its own zero, its vacuum level, so a change of binding energy between faces includes that of their potentials, and spectra wouldn't show it as it stands. Members can differ in their site and coverage, and their own records have the known errors."], "members": [{"member": "WOCl4", "note": "4f7/2 of surface W bonded to 10 W, and to O of the species; its sort is unchecked against measurements", "r²SCAN": 0.34, "RPBE": 0.3, "PBEsol": 0.3}, {"member": "WCl5", "note": "4f7/2 of surface W bonded to 10 W, and to Cl of the species; its sort is unchecked against measurements", "r²SCAN": -0.19, "RPBE": -0.19, "PBEsol": -0.18}, {"member": "WCl6", "note": "4f7/2 of surface W bonded to 10 W, and to Cl of the species; its sort is unchecked against measurements", "r²SCAN": -0.15, "RPBE": -0.14, "PBEsol": -0.13}, {"member": "W(CO)6", "note": "4f7/2 of surface W bonded to 10 W, and to C and W of the species; its sort is unchecked against measurements", "r²SCAN": -0.06, "RPBE": -0.07, "PBEsol": -0.07}], "agreement": {"margin": 0.1, "all methods": {"on_each_member's_sign": {"agree": 3, "disagree": 0, "too_close_to_tell": 1}, "on_each_pair's_order": {"agree": 4, "disagree": 0, "too_close_to_tell": 2}}, "RPBE against r²SCAN": {"on_each_member's_sign": {"agree": 3, "disagree": 0, "too_close_to_tell": 1}, "on_each_pair's_order": {"agree": 4, "disagree": 0, "too_close_to_tell": 2}, "mean_difference": -0.01, "mean_absolute_difference_as_percent_of_the_mean_size": 8.1, "mean_absolute_difference_in_changes_between_members_as_percent_of_their_mean_size": 9.5}, "PBEsol against r²SCAN": {"on_each_member's_sign": {"agree": 3, "disagree": 0, "too_close_to_tell": 1}, "on_each_pair's_order": {"agree": 4, "disagree": 0, "too_close_to_tell": 2}, "mean_difference": -0.005, "mean_absolute_difference_as_percent_of_the_mean_size": 10.8, "mean_absolute_difference_in_changes_between_members_as_percent_of_their_mean_size": 11.9}}}]}